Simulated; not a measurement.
{"formula": "C24H32N8O6S2", "space_group": "P-1", "property": "refractive index and optical absorption", "method": {"name": "r²SCAN+rVV10 by independent particles, moved to HSE06's gap, without excitons, local fields, phonons or spin–orbit coupling", "program": "dft", "known_error": "In our tests on three crystals of molecules or rare-gas atoms the refractive index was 6 to 9% too high, partly because their relaxed cells are denser than the measured ones."}, "notes": ["Local fields, which are strong in a molecule or a molecular ion, would lower the index most along its bonds, and can halve the birefringence, though they hardly changed a carbonate's.", "The onsets rest on HSE06's gap, which is too narrow in such crystals, and leave out excitons, which lower a real edge and so take back much of that error, or reverse it. In our two tests, that gap lay 0.3 and 0.4 eV above the measured edge of absorption.", "Coordinates of k are in the reciprocal axes of the conventional cell.", "The remaining notes are on the crystal's structure and ground state.", "In a crystal of molecules, the gap in r²SCAN+rVV10 was typically 35 to 45% narrower than by G₀W₀ in our tests."], "values": {"refractive_index_at_long_wavelengths": 1.72, "electronic_permittivity": 2.96, "refractive_index_at_589_nm": 1.76, "refractive_index_at_589_nm_by_polarisation": {"at 33° from b": 1.62, "at 45° from a": 1.79, "at 44° from c": 1.87}, "birefringence_at_long_wavelengths": 0.208, "birefringence_at_589_nm": 0.246, "abbe_number": 23, "onset_of_direct_absorption_at_1_per_μm_eV": 4.42, "onset_above_band_gap_eV": 0.0, "onset_of_direct_absorption_at_10_per_μm_eV": 4.47, "direct_absorption_at_589_nm_per_μm": 0, "efficiency_of_an_ideal_solar_cell_0.5_μm_thick_by_direct_absorption_percent": 0.0}, "structure": {"cell": {"a": 7.979, "b": 7.923, "c": 11.78, "alpha": 109.43, "beta": 93.87, "gamma": 102.34}, "sites": [["C", "2i", -0.0059, 0.0088, 0.1832], ["C", "2i", 0.0128, 0.1485, 0.6377], ["C", "2i", 0.1341, 0.8748, 0.3078], ["C", "2i", 0.1381, 0.9533, 0.2177], ["C", "2i", 0.1528, 0.014, 0.7622], ["C", "2i", 0.1597, 0.0934, 0.6711], ["C", "2i", 0.1623, 0.4257, 0.3994], ["C", "2i", 0.293, 0.5605, 0.5019], ["C", "2i", 0.3313, 0.418, 0.0227], ["C", "2i", 0.3482, 0.566, 0.6148], ["C", "2i", 0.351, 0.5005, 0.9238], ["C", "2i", 0.4765, 0.7371, 0.668], ["H", "2i", -0.0045, 0.0685, 0.1127], ["H", "2i", 0.0146, 0.208, 0.567], ["H", "2i", 0.0517, 0.481, 0.3845], ["H", "2i", 0.1143, 0.2986, 0.4166], ["H", "2i", 0.2191, 0.3904, 0.3154], ["H", "2i", 0.2182, 0.3005, -0.0044], ["H", "2i", 0.2465, 0.8338, 0.3356], ["H", "2i", 0.2647, 0.9724, 0.7904], ["H", "2i", 0.2432, 0.5609, 0.9125], ["H", "2i", 0.3005, 0.1425, 0.5407], ["H", "2i", 0.3073, 0.4628, 0.6548], ["H", "2i", 0.3204, 0.5215, 0.1085], ["H", "2i", 0.3573, 0.3958, 0.8372], ["H", "2i", 0.399, 0.0584, 0.634], ["H", "2i", 0.4713, 0.2929, 0.1147], ["H", "2i", 0.4961, 0.2455, 0.9653], ["O", "2i", 0.2747, 0.9712, 0.0264], ["O", "2i", 0.3789, 0.7135, 0.4846], ["O", "2i", 0.4219, 0.8608, 0.1686], ["N", "2i", 0.3074, 0.1248, 0.6218], ["N", "2i", 0.4358, 0.2004, 0.2163], ["N", "2i", 0.4861, 0.3505, 0.0435], ["N", "2i", 0.4984, 0.827, 0.5908], ["S", "2i", 0.326, 0.9914, 0.1519]], "relaxed_in": "r²SCAN+rVV10", "starting_structure": "a measured one from the Crystallography Open Database"}, "ground_state": {"method": "r²SCAN+rVV10", "program": "dft", "energy_above_hull_meV_per_atom": 246, "magnetic_order": "none"}, "notes_on_the_results": {"notes": ["Every transition is moved up by 0.81 eV, which makes the least direct gap 4.42 eV, as in HSE06. That is also its band gap.", "The transition across r²SCAN+rVV10's least direct gap, at the zone-boundary point k = (0, 0, 0.5), is weak: its Kane energy 2|p|²/m is 0.49 eV, as a mean over polarisations. The first transition at that point whose mean Kane energy is 1 eV or more lies 0.17 eV higher. But absorption is strong just above that gap, so the transition across the least direct gap doesn't describe the edge.", "Some polarisation reaches 1 per μm at 4.42 eV, and at 4.80 eV all of them do, a spread of 0.39 eV. The first polarisation lies at 42° from a and the last at 37° from b, 89° apart.", "Up to 11 eV, the mean ε₂, smoothed by 0.1 eV, has peaks of 4.6 at 4.7 eV, 3.1 at 6.1 eV and 1.1 at 8.1 eV."]}, "run_times": {"this_property": ["HSE06 single point with band energies (72 atoms, 12 k-points, bands at 7 k-points): 52 s on 32 vCPUs (Intel Xeon).", "r²SCAN+rVV10 single point with independent-particle optics (72 atoms, 32 k-points, 16-point k-mesh for the optics, 276 bands, k·p interpolation between the k-points): 47 s on 16 vCPUs (AMD EPYC).", "r²SCAN+rVV10 single point with independent-particle optics (72 atoms, 32 k-points, 1 k-point for the optics, 107 empty bands): 36 s on 16 vCPUs (AMD EPYC).", "Together these used 50 vCPU-minutes."]}}